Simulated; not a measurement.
{"formula": "LaZrNi2", "space_group": "P4/mmm", "property": "relaxed structure and formation energy", "method": {"name": "r²SCAN", "program": "dft", "known_error": "On alloys and other crystals with few anions or none in our tests, it missed measured formation enthalpies by 0.05 eV per atom and volumes by 1.5% on average. Its competing phases and elements may have used any of our builds. Put on one zero, their energies agreed within 0.13 meV per atom in nine of ten, but about one magnetic run in fifty ended in another state."}, "notes": ["A learned potential took the relaxation's first steps, and DFT finished it. No distortion of lower symmetry was looked for, except any that an order of spins or orbitals brings, so the crystal may be unstable against one.", "The hull is built from a list of measured and predicted phases of these elements, in the same method. Most of those were relaxed by a learned potential and then loosely by DFT, which in a few left the potential's cell as it was.", "In our tests the cohesive energies of 22 transition metals missed by 0.4 eV per atom on average, and a compound carries its elements' errors in proportion.", "The states at the Fermi level are averaged over about 0.1 eV.", "Our list of phases has no other structure of this formula, so none was compared."], "values": {"formation_energy_eV_per_atom": -0.277, "energy_above_hull_meV_per_atom": 84, "cohesive_energy_eV_per_atom": 5.01, "band_gap_eV": 0.0, "states_at_fermi_level_per_eV_per_atom": 0.88, "unenhanced_sommerfeld_coefficient_mJ_per_K2_per_mol_of_atoms": 2.08, "density_g_per_cm3": 7.59, "volume_Å3_per_atom": 19.01, "magnetic_order": "none", "dimensions_of_bonding": 3, "is_polar": false, "nearest_neighbours_Å": {"Zr–Ni": 2.68, "La–Ni": 3.19}, "neighbours": {"La": "8 Ni at 3.19 Å, 4 La at 3.28 Å and 2 Zr at 3.54 Å", "Zr": "8 Ni at 2.68 Å, 4 Zr at 3.28 Å and 2 La at 3.54 Å", "Ni": "4 Zr at 2.68 Å, 5 Ni (1 at 2.69 and 4 at 3.28 Å) and 4 La at 3.19 Å"}, "lowest_mixture_of_other_formulas": [{"formula": "La7Ni3", "space_group": "P6_3mc", "share_of_atoms": 0.357, "formation_energy_eV_per_atom": -0.2, "structure_is_from": "the Materials Project"}, {"formula": "ZrNi", "space_group": "Cmcm", "share_of_atoms": 0.357, "formation_energy_eV_per_atom": -0.456, "structure_is_from": "the Materials Project"}, {"formula": "ZrNi3", "space_group": "P6_3/mmc", "share_of_atoms": 0.286, "formation_energy_eV_per_atom": -0.441, "structure_is_from": "the Materials Project"}], "energy_above_that_mixture_meV_per_atom": 84}, "structure": {"cell": {"a": 3.277, "c": 7.079}, "sites": [["La", "1a", 0, 0, 0], ["Zr", "1b", 0, 0, 0.5], ["Ni", "2h", 0.5, 0.5, 0.3099]], "relaxed_in": "r²SCAN", "before_relaxation": {"source": "a calculated one from the Alexandria database", "space_group": "P4/mmm", "cell": {"a": 3.307, "c": 7.068}, "sites": [["La", "1a", 0, 0, 0], ["Zr", "1b", 0, 0, 0.5], ["Ni", "2h", 0.5, 0.5, 0.3062]]}}, "notes_on_the_results": {"notes": ["The formation energy is relative to double hcp La, ω-Zr (lower in r²SCAN than its usual form) and ferromagnetic fcc Ni.", "No lower state came from starting with parallel or opposed spins."]}, "run_times": {"relaxation_and_ground_state": ["The learned potential PET-OMat, first guess at the structure, which DFT may not use (4 atoms): 8 s on 4 vCPUs (AMD EPYC).", "r²SCAN single point, 16 runs: from 6 s (4 atoms, 432 k-points, light settings) to 24 s (8 atoms, 216 k-points, spin-polarised, light settings) on 4 vCPUs (Intel Xeon), summing to 3.6 min.", "r²SCAN relaxation (4 atoms, 486 k-points, 5 steps): 19 s on 4 vCPUs (Intel Xeon).", "r²SCAN relaxation (4 atoms, 2,700 k-points, 5 steps): 22 s on 16 vCPUs (Intel Xeon).", "r²SCAN single point with band energies (4 atoms, 576 k-points, bands at 270 k-points): 14 s on 4 vCPUs (Intel Xeon).", "Together these used 23 vCPU-minutes."]}}